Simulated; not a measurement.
{"material": "amorphous SiO₂/largely crystalline HfO₂ with an oxide layer of Ho", "family": "dipole layers between amorphous silica and largely crystalline hafnia", "design": {"dopant": "Ho", "codopant": null, "share": 50}, "added_cations_1e14_per_cm2": {"Ho": 7.26}, "method": "Learned potentials made this structure. NEP89 quenched the two films, and PET-MAD relaxed them, and then, with every mass set to 25 u, melted the middle of the stack at 5000 K, held it at 3200 K for 4.5 ps, cooled it to 1400 K in 9 ps and then to 100 K, and relaxed it. r²SCAN in our DFT code at 500 eV (PAW, Γ point, dipole correction) then relaxed it for up to 12 steps, towards 0.12 eV/Å. Atoms tagged 0 stayed where the potentials put them, and those tagged 2 moved as one body. The undoped stacks' and crystalline oxides' values were calculated beforehand in our DFT code, with the same PAW files. A threshold shift is the vacuum step of a blank, which is the same stack with a layer of HfO₂, less this stack's. The learned potential is poor for open 4f shells, so it melted Y in place of Ho, and only the DFT relaxation tells the two apart. There Ho is trivalent, with its 4f electrons held in the core, so their levels are left out of the gap.", "check_against_measurements": "This method missed its check: for six elements, differences between mean shifts were 0.32 V off, where 0.25 was allowed and predicting no change gives 0.44. That supports a large change's direction, and not its size. The other quantities are unchecked. No measured shift was compared for Ho.", "limits": "There is no silicon channel, gate metal or fixed charge, and the layer was put at the interface by hand. The potentials have no explicit long-range electrostatics. PET-MAD's energies favour large dipoles more than r²SCAN's do, so it probably exaggerates differences between layers. The slab's free faces can set its gap. The melt's height is fixed by an assumed volume for each oxide, which the added thickness mostly repeats.", "note": "This is one small glass. Its step scatters from glass to glass by 0.6 to 1.2 V, depending on the layer, so only the mean of many is a prediction. A state's shares are as our DFT code divides it among the atoms, and another division would give other shares.", "caution": "Some of these results are doubtful; see the notes after them.", "zero_of_the_shifts": "The blank only adds HfO₂ to HfO₂, which should shift nothing, yet its vacuum step lies 0.26 ± 0.05 V from that of the stack with no layer, for an unknown cause. So the zero of these shifts is unsure by about that much, and those from the blank were mostly more negative than the measured ones.", "threshold_shift_of_all_cells_V": {"mean": -0.288, "standard_error": 0.065, "cells": 128, "mean_from_the_stack_with_no_layer": -0.023}, "r2SCAN": {"vacuum_step_hafnia_less_silica_eV": -0.669, "slab_gap_eV": 4.554, "highest_filled_state_shares": {"O": 0.96, "Si": 0.0, "Hf": 0.04, "Ho": 0.0}, "lowest_empty_state_shares": {"O": 0.65, "Si": 0.12, "Hf": 0.08, "Ho": 0.15}, "threshold_shift_V": -1.236, "largest_force_left_eV_per_angstrom": 0.096, "dopants": {"Ho": {"effective_coordination_number": 4.96, "oxygen_bond_angstrom": 2.239, "share_of_its_oxygens_on_Si": 0.39, "share_of_its_oxygens_on_Hf": 0.55}}, "Si_O_Si_bridges": 43, "oxygens_on_one_Si": 10, "O_O_bonds": 0}, "structure_from_the_learned_potentials": {"cell_angstrom": [10.5, 10.5, 29.0], "elements": "O O O O O Si O Si O O O O Si O Si O Si O Si O O O O Si O Si Si Si O Si O O O Si O Si Si O Si Si O O Si O O Si O Si O O O O O O O Si Si O O O O Si O O O O O O Si O O Si O Hf O O O O Hf Hf O O Hf O O Hf O O Hf O Hf O O O O O Hf O Hf O O O O O O O Hf O O O Hf Hf Hf O O Hf O Hf Hf O O O Hf Hf Hf O O O O O O Hf Hf Hf O O Hf O O O O O O Hf O O Ho Ho O O O Ho O O O O O Ho Ho Ho O O Ho Ho", "tags": "00010111010101100110000000010110111000000010110111001100010111111011110112222121121122112121222212112222122121122112121222111122211211121111121211111111111111111111", "positions_angstrom": [[1.98, 3.914, 7.8], [7.871, 2.614, 7.918], [5.545, 5.747, 6.422], [5.174, 7.708, 10.185], [4.013, 0.08, 5.842], [8.313, 1.144, 13.625], [5.319, 4.648, 10.543], [0.223, 5.869, 11.392], [9.98, 6.447, 5.04], [9.596, 4.892, 12.164], [4.756, 4.007, 8.19], [7.247, 8.179, 13.13], [0.583, 4.335, 8.53], [7.04, 9.251, 10.332], [3.605, 7.401, 10.174], [0.914, 9.46, 8.78], [7.845, 2.907, 6.303], [1.326, 9.399, 15.238], [2.334, 10.127, 9.251], [8.814, 4.104, 5.782], [8.344, 1.584, 5.468], [6.611, 7.559, 8.099], [1.002, 4.284, 5.386], [5.262, 9.753, 6.458], [1.362, 9.98, 6.266], [8.335, 0.04, 5.99], [10.143, 5.045, 5.881], [5.473, 0.067, 13.996], [5.351, 8.254, 5.835], [5.413, 4.468, 12.125], [9.167, 0.992, 9.893], [2.798, 0.661, 8.094], [0.621, 5.019, 10.018], [7.011, 9.34, 12.048], [8.708, 9.462, 16.295], [9.176, 7.733, 5.679], [5.084, 4.227, 6.62], [10.095, 8.07, 6.975], [2.203, 3.553, 6.212], [0.196, 9.522, 7.331], [6.27, 3.27, 6.052], [4.989, 9.603, 8.045], [3.947, 2.559, 13.784], [9.394, 0.018, 7.245], [8.292, 10.422, 12.415], [4.035, 4.464, 9.562], [2.123, 1.965, 5.907], [2.93, 6.286, 12.809], [6.842, 0.901, 14.338], [5.018, 2.976, 12.644], [6.756, 10.362, 6.329], [8.835, 9.25, 5.061], [3.346, 5.98, 9.437], [3.046, 7.427, 11.684], [10.26, 2.956, 8.702], [2.582, 0.539, 6.494], [6.294, 7.138, 6.552], [3.052, 8.717, 9.459], [7.734, 7.048, 5.871], [4.297, 5.426, 12.823], [8.389, 2.578, 12.862], [8.289, 3.904, 11.951], [8.262, 3.458, 10.388], [1.495, 5.488, 12.468], [1.94, 0.4, 10.576], [10.331, 5.324, 7.483], [2.393, 2.578, 13.318], [3.034, 3.428, 10.239], [8.814, 2.405, 9.247], [4.149, 0.98, 14.128], [3.7, 4.014, 5.804], [5.982, 8.643, 9.152], [5.242, 4.778, 19.847], [1.809, 7.373, 22.432], [5.306, 0.69, 23.96], [0.058, 1.003, 22.133], [5.305, 3.497, 23.898], [1.867, 4.869, 20.081], [8.81, 2.123, 22.427], [2.843, 3.465, 16.531], [10.384, 5.182, 18.603], [1.806, 0.69, 23.955], [3.544, 3.765, 19.84], [3.591, 10.321, 18.188], [5.31, 8.75, 23.906], [5.31, 7.374, 22.436], [3.45, 7.626, 18.257], [0.306, 10.189, 17.891], [3.56, 10.038, 23.531], [1.837, 7.599, 20.293], [0.06, 10.04, 23.529], [5.262, 2.299, 20.311], [3.558, 1.004, 22.14], [8.809, 5.938, 23.957], [5.304, 5.936, 23.959], [7.063, 8.782, 21.954], [1.814, 1.05, 18.449], [0.058, 6.256, 22.138], [0.019, 8.684, 16.54], [5.276, 10.145, 20.183], [1.807, 5.936, 23.953], [3.558, 6.257, 22.137], [1.805, 3.497, 23.892], [7.058, 6.258, 22.144], [0.091, 2.224, 18.326], [3.552, 3.526, 21.942], [0.056, 4.786, 23.522], [3.613, 2.42, 18.275], [0.058, 8.777, 21.951], [6.692, 10.22, 18.087], [0.153, 3.551, 19.791], [3.554, 4.787, 23.524], [5.307, 2.122, 22.43], [9.272, 6.842, 16.208], [1.501, 7.013, 16.589], [7.06, 10.04, 23.536], [5.333, 7.645, 20.203], [1.807, 2.122, 22.424], [5.259, 0.982, 18.692], [1.812, 8.748, 23.901], [8.807, 3.498, 23.896], [0.053, 3.528, 21.939], [1.738, 6.36, 18.638], [7.018, 8.973, 19.742], [0.002, 9.134, 19.898], [8.789, 10.165, 19.699], [7.056, 3.531, 21.944], [7.059, 1.008, 22.146], [8.81, 8.749, 23.909], [7.507, 5.061, 18.566], [1.775, 10.137, 20.01], [7.057, 4.788, 23.528], [6.951, 3.547, 19.759], [3.557, 8.965, 19.818], [8.764, 7.559, 20.239], [8.813, 0.691, 23.957], [8.832, 6.51, 18.306], [1.852, 2.312, 20.228], [8.8, 2.82, 20.296], [7.178, 7.69, 18.117], [1.235, 4.18, 15.716], [3.567, 8.78, 21.95], [0.051, 7.757, 18.437], [8.81, 7.376, 22.437], [5.263, 9.366, 15.049], [3.232, 4.961, 17.938], [1.036, 0.968, 14.528], [7.09, 8.083, 15.463], [2.643, 6.846, 14.273], [6.872, 2.263, 18.231], [2.03, 1.623, 16.442], [10.183, 9.97, 11.035], [6.98, 4.731, 12.454], [9.382, 1.161, 14.829], [0.336, 0.898, 12.462], [5.616, 10.106, 12.432], [5.328, 6.959, 16.184], [1.527, 2.42, 11.328], [0.637, 5.931, 14.934], [8.646, 0.776, 17.686], [4.191, 3.42, 15.131], [10.43, 7.42, 11.317], [3.497, 8.102, 15.933], [5.379, 6.342, 18.301]]}, "structure_after_r2SCAN": {"cell_angstrom": [10.5, 10.5, 29.0], "elements": "O O O O O Si O Si O O O O Si O Si O Si O Si O O O O Si O Si Si Si O Si O O O Si O Si Si O Si Si O O Si O O Si O Si O O O O O O O Si Si O O O O Si O O O O O O Si O O Si O Hf O O O O Hf Hf O O Hf O O Hf O O Hf O Hf O O O O O Hf O Hf O O O O O O O Hf O O O Hf Hf Hf O O Hf O Hf Hf O O O Hf Hf Hf O O O O O O Hf Hf Hf O O Hf O O O O O O Hf O O Ho Ho O O O Ho O O O O O Ho Ho Ho O O Ho Ho", "tags": "00010111010101100110000000010110111000000010110111001100010111111011110112222121121122112121222212112222122121122112121222111122211211121111121211111111111111111111", "positions_angstrom": [[1.98, 3.914, 7.8], [7.871, 2.614, 7.918], [5.545, 5.747, 6.422], [5.145, 7.722, 10.165], [4.013, 0.08, 5.842], [8.156, 1.136, 13.529], [5.252, 4.733, 10.49], [0.111, 5.896, 11.323], [9.98, 6.447, 5.04], [9.475, 4.953, 12.129], [4.756, 4.007, 8.19], [7.114, 8.127, 12.969], [0.583, 4.335, 8.53], [7.035, 9.261, 10.246], [3.582, 7.387, 10.069], [0.914, 9.46, 8.78], [7.845, 2.907, 6.303], [1.002, 9.35, 14.847], [2.347, 10.104, 9.24], [8.814, 4.104, 5.782], [8.344, 1.584, 5.468], [6.611, 7.559, 8.099], [1.002, 4.284, 5.386], [5.262, 9.753, 6.458], [1.362, 9.98, 6.266], [8.335, 0.04, 5.99], [10.143, 5.045, 5.881], [5.32, 0.052, 13.824], [5.351, 8.254, 5.835], [5.309, 4.476, 12.059], [9.128, 0.975, 9.822], [2.798, 0.661, 8.094], [0.551, 5.034, 9.989], [6.923, 9.326, 11.941], [8.384, 9.384, 15.942], [9.176, 7.733, 5.679], [5.084, 4.227, 6.62], [10.095, 8.07, 6.975], [2.203, 3.553, 6.212], [0.196, 9.522, 7.331], [6.27, 3.27, 6.052], [4.989, 9.603, 8.045], [3.784, 2.518, 13.549], [9.394, 0.018, 7.245], [8.182, 10.41, 12.341], [3.979, 4.484, 9.514], [2.123, 1.965, 5.907], [2.825, 6.292, 12.695], [6.664, 0.923, 14.195], [4.894, 2.956, 12.454], [6.756, 10.362, 6.329], [8.835, 9.25, 5.061], [3.313, 5.993, 9.298], [2.958, 7.409, 11.547], [10.26, 2.956, 8.702], [2.582, 0.539, 6.494], [6.294, 7.138, 6.552], [3.05, 8.676, 9.298], [7.734, 7.048, 5.871], [4.181, 5.419, 12.756], [8.291, 2.59, 12.812], [8.198, 3.922, 11.915], [8.238, 3.466, 10.358], [1.381, 5.512, 12.361], [1.982, 0.342, 10.588], [10.331, 5.324, 7.483], [2.237, 2.526, 13.075], [2.955, 3.478, 10.197], [8.8, 2.409, 9.234], [3.991, 0.952, 13.912], [3.7, 4.014, 5.804], [5.962, 8.643, 9.123], [4.937, 4.698, 19.468], [1.489, 7.308, 22.011], [4.987, 0.625, 23.538], [-0.261, 0.938, 21.712], [4.986, 3.432, 23.476], [1.546, 4.798, 19.685], [8.49, 2.058, 22.006], [2.564, 3.451, 16.185], [10.067, 5.122, 18.208], [1.487, 0.625, 23.533], [3.238, 3.703, 19.446], [3.286, 10.218, 17.725], [4.99, 8.685, 23.484], [4.99, 7.309, 22.015], [3.162, 7.54, 17.91], [0.011, 10.142, 17.482], [3.24, 9.973, 23.11], [1.51, 7.549, 19.888], [-0.259, 9.975, 23.108], [4.962, 2.215, 19.886], [3.238, 0.939, 21.718], [8.489, 5.872, 23.536], [4.984, 5.871, 23.538], [6.743, 8.717, 21.533], [1.51, 0.997, 18.057], [-0.261, 6.191, 21.716], [-0.297, 8.636, 16.158], [4.965, 10.084, 19.748], [1.487, 5.871, 23.531], [3.238, 6.192, 21.716], [1.485, 3.432, 23.471], [6.738, 6.193, 21.723], [-0.201, 2.17, 17.898], [3.232, 3.461, 21.521], [-0.264, 4.721, 23.1], [3.31, 2.353, 17.896], [-0.262, 8.712, 21.53], [6.399, 10.153, 17.669], [-0.166, 3.482, 19.373], [3.235, 4.722, 23.102], [4.988, 2.057, 22.009], [8.987, 6.777, 15.835], [1.202, 7.005, 16.263], [6.74, 9.975, 23.114], [5.038, 7.583, 19.793], [1.488, 2.057, 22.002], [4.957, 0.911, 18.251], [1.492, 8.683, 23.48], [8.488, 3.433, 23.474], [-0.266, 3.463, 21.517], [1.417, 6.3, 18.263], [6.72, 8.917, 19.318], [-0.304, 9.091, 19.492], [8.484, 10.104, 19.258], [6.737, 3.466, 21.523], [6.739, 0.942, 21.724], [8.49, 8.684, 23.488], [7.181, 5.01, 18.187], [1.484, 10.081, 19.597], [6.737, 4.722, 23.107], [6.64, 3.462, 19.337], [3.255, 8.908, 19.415], [8.432, 7.498, 19.827], [8.494, 0.626, 23.535], [8.524, 6.441, 17.921], [1.531, 2.247, 19.815], [8.486, 2.738, 19.868], [6.87, 7.623, 17.689], [0.981, 4.181, 15.347], [3.248, 8.715, 21.528], [-0.28, 7.707, 18.057], [8.49, 7.311, 22.016], [5.078, 9.343, 14.846], [2.945, 4.917, 17.581], [0.826, 0.919, 14.281], [6.813, 7.957, 15.237], [2.467, 6.885, 14.112], [6.564, 2.196, 17.795], [1.796, 1.601, 16.081], [10.06, 9.926, 10.95], [6.872, 4.715, 12.422], [9.206, 1.138, 14.751], [0.138, 0.939, 12.251], [5.523, 10.102, 12.264], [4.992, 6.899, 15.869], [1.413, 2.356, 11.126], [0.386, 5.937, 14.604], [8.346, 0.716, 17.232], [3.996, 3.408, 14.877], [10.305, 7.445, 11.23], [3.254, 8.14, 15.725], [5.083, 6.264, 17.957]]}, "notes_on_the_results": {"known_limit": "Where our DFT code holds a lanthanide's 4f shell in the core, it uses pslibrary's PAW files with an added f projector. That projector was set by agreement with VASP, so a repeat in VASP isn't wholly independent. "}, "run_times": ["melt and quench of 2 cells with the learned potential PET-MAD, 64 runs (164 atoms): 2,412 to 5,199 s each on 4 vCPUs (AMD EPYC, Intel Xeon).", "r²SCAN relaxation in our DFT code, 128 runs (164 atoms): 117 to 1,041 s each on 16 vCPUs (AMD EPYC, Intel Xeon).", "HSE06 single point in our DFT code, 4 runs (164 atoms): 493 to 879 s each on 16 vCPUs (AMD EPYC, Intel Xeon)."]}